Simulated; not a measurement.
{"formula": "CaVSi4O11", "space_group": "Pna2_1", "property": "band gap and magnetic moments under pressure", "method": {"name": "r²SCAN+U (U = 1 eV on V), from cells of slightly less and more volume with the shape and atoms relaxed, at 0 K", "program": "dft", "known_error": "In our tests of r²SCAN on nine mostly stiff crystals without moments, the gap's dE/d ln V was on average 1.0 eV from the measured one and its dE/dP 7 meV per GPa, though a soft crystal's error per GPa can be many times that, and those tests say nothing of a magnet's slopes."}, "notes": ["The remaining notes are on the crystal's structure and ground state.", "r²SCAN+U can choose the wrong magnetic order, or give one to a crystal that really has none.", "A U can give moments to a compound with one d electron that really has none, as it does the metal SrVO₃, and VO₂, whose ions really pair."], "caution": "The crystal's structure or ground state is in some doubt; see the notes after the results.", "values": {"gap_slope_with_pressure_meV_per_GPa": null, "gap_slope_with_log_volume_eV": null, "least_direct_gap_slope_with_log_volume_eV": null, "log_moment_slope_with_log_volume": null, "hydrostatic_bulk_modulus_GPa": null}, "structure": {"cell": {"a": 9.527, "b": 12.162, "c": 8.983}, "sites": [["Ca", "4a", 0.2186, 0.0866, 0.0008], ["V", "4a", 0.0284, 0.0131, 0.302], ["Si", "4a", 0.0173, 0.7392, 0.6729], ["Si", "4a", 0.0247, 0.7417, 0.336], ["Si", "4a", 0.2322, 0.3366, 0.6748], ["Si", "4a", 0.2413, 0.3353, 0.3348], ["O", "4a", 0.041, 0.1381, 0.8423], ["O", "4a", 0.0583, 0.6924, 0.5049], ["O", "4a", 0.048, 0.1401, 0.1641], ["O", "4a", 0.0811, 0.3445, 0.7587], ["O", "4a", 0.093, 0.0492, 0.4567], ["O", "4a", 0.094, 0.3461, 0.2437], ["O", "4a", 0.1665, 0.736, 0.7597], ["O", "4a", 0.1757, 0.9499, 0.8307], ["O", "4a", 0.1783, 0.7392, 0.2581], ["O", "4a", 0.1876, 0.9527, 0.1805], ["O", "4a", 0.2025, 0.3019, 0.5042]], "relaxed_in": "r²SCAN+U (U = 1 eV on V)", "starting_structure": "a calculated one from the Materials Project"}, "ground_state": {"method": "r²SCAN+U", "program": "dft", "energy_above_hull_meV_per_atom": 59, "band_gap_eV": 3.12, "magnetic_order": "antiferromagnetic", "kind_of_order_is_decided_in_this_method": false}, "notes_on_the_results": {"notes": ["Under pressure the structure rearranges, with atoms moving by up to 0.15 Å, so the numbers that follow may be far off, and don't count as results. With 2% less and more volume (steps of 0.02 in ln V), and the shape and atoms relaxed, in the same magnetic order, the pressure changes by +0.55 and −0.73 GPa, which is a bulk modulus of 32.1 GPa. Each 1% of volume changes a by 0.00%, b by 0.88% and c by 0.12%. The r²SCAN+U gap changes by −1 meV when squeezed and by −6 meV when stretched, so dE/d ln V is −0.11 eV and dE/dP is 3.4 meV per GPa. The least direct gap changes by +1 meV when squeezed and by −7 meV when stretched, so its dE/d ln V is −0.19 eV and its dE/dP is 5.9 meV per GPa. The integral of the spin density's size, which is 0.08 μB per atom, changes by −0.17% when squeezed and by +0.23% when stretched, so d ln m/d ln V is 0.10.", "The remaining notes are on the crystal's structure and ground state.", "The magnetic order is undecided, since the lowest states are too close to rank with confidence.", "The gap depends on the order: in r²SCAN+U and on the same k-points, another state, with a net moment of 1.0 μB per formula unit, has a gap that is 0.07 eV narrower."]}, "run_times": {"this_property": ["r²SCAN+U relaxation in a fixed cell, 8 runs (68 atoms, 36 k-points, spin-polarised): from 4.2 min (5 steps) to 6.0 min (6 steps) on 16 vCPUs (AMD EPYC), summing to 40 min.", "r²SCAN+U single point with band energies, 3 runs (68 atoms, 36 k-points, bands at 27 k-points, spin-polarised): 2.2 to 2.4 min each on 16 vCPUs (AMD EPYC), summing to 7.1 min.", "Together these used 12 vCPU-hours."]}}